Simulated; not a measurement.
{"formula": "LiAlSi2O6", "space_group": "C2/c", "property": "the elastic constants, and the bulk, shear and Young's moduli", "method": {"name": "small strains, starting from the crystal as relaxed in optB88-vdW", "program": "VASP 6.6.1", "run_in": "optB88-vdW", "as_run": ["VASP strained the relaxed crystal, in optB88-vdW."], "in_general": "The cell is strained slightly along each independent direction, its atoms are relaxed, and the elastic constants are read from the stresses, in the ground state's own method and magnetic order. The moduli are Hill's means for a dense polycrystal at 0 K. They say how a perfect crystal gives at first, and nothing of when it yields or breaks. Our DFT code, VASP or ABINIT gives the forces and stresses, and our own scripts fit the constants to them. Outside our DFT code they also relax the atoms, and they correct VASP's stress for its cutoff."}, "notes": ["VASP strained the relaxed crystal, in optB88-vdW."], "structure": {"cell": {"a": 9.566, "b": 8.422, "c": 5.255, "beta": 110.47}, "sites": [["Li", "4e", 0, 0.2271, 0.25], ["Al", "4e", 0, 0.5932, 0.25], ["Si", "8f", 0.2064, 0.0939, 0.741], ["O", "8f", 0.109, 0.4164, 0.1421], ["O", "8f", 0.1353, 0.2681, 0.7001], ["O", "8f", 0.1435, 0.0177, 0.4335]], "relaxed_in": "optB88-vdW", "starting_structure": "a measured one from the Crystallography Open Database"}, "values": {"bulk_modulus_in_GPa": 140, "shear_modulus_in_GPa": 79, "Young's_modulus_in_GPa": 200}, "notes_on_the_results": {"notes": ["Elastic constants in GPa (atoms relaxed under strains of about 1%, x along a and y in the plane of a and b): C₁₁ = 216, C₁₂ = 91.5, C₁₃ = 103, C₂₂ = 218, C₂₃ = 89.3, C₃₃ = 266, C₄₄ = 97.0, C₅₅ = 97.8, C₆₆ = 76.9, C₁₅ = 32.9, C₂₅ = 1.5, C₃₅ = −14.3, C₄₆ = 1.5.", "A polycrystal, by Hill's mean: bulk modulus 140 GPa, shear modulus 79.2 GPa, Young's modulus 200 GPa, Poisson's ratio 0.26."]}, "run_times": {"this_calculation": ["The learned potential PET-OMat, finite-difference Hessian to precondition DFT's relaxation, 9 runs (20 atoms): 7 to 11 s each on 4 vCPUs (AMD EPYC), summing to 87 s.", "VASP, optB88-vdW relaxation in a fixed cell for the elastic constants, 9 runs (20 atoms, 96 k-points): from 93 s (2 steps) to 6.2 min (3 steps) on 32 vCPUs, summing to 25 min.", "Together these used 14 vCPU-hours."]}}